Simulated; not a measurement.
{"formula": "MnFe3B4", "space_group": "Pm", "property": "surface energy and work function", "of": {"face": "(1 0 0)", "terminations": ["FeB, with FeB at 0.96 Å and MnB at 2.05 Å beneath it as cut", "FeB, with MnB at 0.95 Å beneath it as cut"]}, "method": {"name": "r²SCAN on a slab", "program": "dft", "known_error": "In our r²SCAN tests on four faces of Fe and Ni, work functions were 0.25 to 1.0 eV too low, and Fe's mean surface energy matched measurement; other magnets' are untested."}, "notes": ["The slab was started in the crystal's magnetic order, and no other was tried at the face.", "The surface stress is rough: in our test on one face of a metal, it went from 0.8 to 1.9 N/m with the mesh and the thickness.", "The moments are sizes, for each element's outermost atoms, however deep those lie. Each is within a sphere whose radius is about 0.4 of its atom's shortest bond, so a change in that bond at the face changes the value by that alone.", "The cut breaks 43.4 Fe–B (2.16 to 2.23 Å), 12.4 Fe–Fe (2.64 Å), 12.4 Mn–Fe (2.65 Å) and 6.2 Mn–B (2.20 Å) bonds per nm², for the two new faces together.", "The slab's two sides differ, so its energy and stress are their means, and any pair of numbers is in the order of the terminations.", "The slab is bare and stoichiometric. A learned potential (PET-OMat) chose its cut and starting positions, from which r²SCAN relaxed it, with its middle held. A reconstruction may have been missed, and no other thickness was tried.", "The remaining notes are on the crystal's structure and ground state.", "r²SCAN puts the magnetic metals Cr, Fe and Co too low in energy beside many of their compounds, so one that has been made can seem unstable, most of all where that element is among its competing phases.", "r²SCAN can give a metal moments that are too large, or that the real one lacks, and can choose the wrong order."], "caution": "The crystal's structure or ground state is in some doubt; see the notes after the results.", "structure": {"cell": {"a": 4.094, "b": 2.929, "c": 5.502, "beta": 89.77}, "sites": [["Mn", "1a", 0, 0, 0], ["Fe", "1a", 0.2592, 0, 0.4972], ["Fe", "1b", 0.5006, 0.5, 0.8524], ["Fe", "1b", 0.7615, 0.5, 0.3536], ["B", "1a", 0.4957, 0, 0.142], ["B", "1a", 0.7672, 0, 0.6395], ["B", "1b", 0.2685, 0.5, 0.2123], ["B", "1b", 0.9941, 0.5, 0.7104]], "relaxed_in": "r²SCAN", "starting_structure": "a calculated one from the Open Quantum Materials Database", "slab": {"atoms": 24, "thickness_A": 12.3, "surface_cell": {"a": 2.93, "b": 5.5, "gamma": 90.0}}}, "values": {"mean_surface_energy_J_per_m2": 2.67, "work_function_eV": [4.66, 4.56], "mean_tensile_surface_stress_averaged_over_directions_N_per_m": 2.5, "outer_atoms_move_out_from_slab_middle_A": [{"Fe": -0.07, "B": -0.03}, {"B": -0.04, "Fe": -0.09}], "moment_within_spheres_of_topmost_atoms_μB": [{"Fe": 2.62, "Mn": 2.45}, {"Fe": 2.53, "Mn": 2.35}], "their_moment_within_spheres_in_the_crystal_μB": [{"Fe": 2.17, "Mn": 2.43}, {"Fe": 2.08, "Mn": 2.43}]}, "ground_state": {"method": "r²SCAN", "program": "dft", "energy_above_hull_meV_per_atom": 22, "magnetic_order": "ferromagnetic"}, "notes_on_the_results": {"notes": ["Another cut of this face gives 2.56 J/m², as the mean of its two sides.", "The remaining notes are on the crystal's structure and ground state.", "Another structure of this formula, one built by analogy with a form of W₃MnB₄, in space group Pmm2, lies 21 meV per atom below the crystal."]}, "run_times": {"this_property": ["The learned potential PET-OMat, first guess at the structure, which DFT may not use (8 atoms): 6 s on 4 vCPUs (AMD EPYC).", "The learned potential PET-OMat, screening and relaxations of candidate slabs, 3 runs (at most 96 atoms): from 37 s (1 face) to 2.4 min (15 faces) on 16 vCPUs, summing to 3.7 min.", "r²SCAN relaxation in a fixed cell, 4 runs (spin-polarised, cell with vacuum, 6 steps): from 57 s (16 atoms, 117 k-points) to 6.2 min (48 atoms, 45 k-points) on 16 vCPUs (Intel Xeon), summing to 10 min.", "r²SCAN single point, 7 runs (spin-polarised): from 64 s (8 atoms, 3,040 k-points) to 5.3 min (48 atoms, 98 k-points, cell with vacuum) on 16 vCPUs (Intel Xeon), summing to 17 min.", "Together these used 8.1 vCPU-hours.", "These runs were for 4 cuts of its faces together."]}}